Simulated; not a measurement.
{"formula": "C12H5CrF10O2P", "space_group": "P-1", "property": "electric field gradients and quadrupole couplings", "method": {"name": "r²SCAN+rVV10", "program": "dft", "known_error": "In our tests on 74 crystals, 83 quadrupole couplings of various elements lay typically 10% from the measured ones, and within 25% four times in five, though small ones can be far off."}, "notes": ["The gradients are for atoms at rest. Vzz is the tensor's principal value of largest size. A coupling is the size of eQVzz/h, for the isotope's tabulated quadrupole moment Q (Stone, IAEA, INDC(NDS)-0833, 2021). A site's number counts its element's sites in the structure's order.", "Our tests had no ²H. Where water or a CH₃, NH₃ or NH₄ group turns, a measured coupling is an average, and can be far smaller.", "The remaining notes are on the crystal's structure and ground state.", "In a crystal of molecules, the gap in r²SCAN+rVV10 was typically 35 to 45% narrower than by G₀W₀ in our tests."], "caution": "Some of these results are doubtful; see the notes after them.", "structure": {"cell": {"a": 7.853, "b": 9.57, "c": 10.293, "alpha": 75.16, "beta": 71.12, "gamma": 73.09}, "sites": [["Cr", "2i", 0.0524, 0.4825, 0.2724], ["H", "2i", 0.0608, 0.8002, 0.5842], ["H", "2i", 0.0914, 0.2097, 0.1667], ["H", "2i", 0.3125, 0.4398, 0.445], ["H", "2i", 0.3515, 0.335, 0.053], ["H", "2i", 0.4668, 0.4453, 0.1952], ["C", "2i", 0.0565, 0.2501, 0.3715], ["C", "2i", 0.0782, 0.5901, 0.0967], ["C", "2i", 0.1172, 0.3132, 0.4541], ["C", "2i", 0.1444, 0.254, 0.2282], ["C", "2i", 0.1619, 0.7996, 0.3186], ["C", "2i", 0.1898, 0.5025, 0.7111], ["C", "2i", 0.2241, 0.1602, 0.7025], ["C", "2i", 0.2653, 0.3871, 0.3861], ["C", "2i", 0.2781, -0.0035, 0.682], ["C", "2i", 0.2693, 0.8384, 0.1638], ["C", "2i", 0.29, 0.3264, 0.1642], ["C", "2i", 0.3542, 0.3897, 0.2436], ["P", "2i", 0.0236, 0.311, 0.6421], ["O", "2i", 0.1053, 0.6508, 0.9815], ["O", "2i", 0.3423, 0.4997, 0.7008], ["F", "2i", 0.0942, 0.9306, 0.3662], ["F", "2i", 0.1568, 0.9197, 0.7697], ["F", "2i", 0.153, 0.9072, 0.0853], ["F", "2i", 0.2016, 0.1547, 0.8396], ["F", "2i", 0.2925, 0.9876, 0.5513], ["F", "2i", 0.289, 0.7148, 0.3873], ["F", "2i", 0.3772, 0.2141, 0.6299], ["F", "2i", 0.378, 0.9279, 0.1522], ["F", "2i", 0.3761, 0.7162, 0.1151], ["F", "2i", 0.4423, 0.9324, 0.7079]], "relaxed_in": "r²SCAN+rVV10", "starting_structure": "a measured one from the Crystallography Open Database"}, "values": {"sites": {"Cr": {"Vzz_1e21_V_per_m2": 4.42, "asymmetry": 0.37, "isotope": "53Cr", "quadrupole_coupling_size_MHz": 16.0, "highest_NQR_line_MHz": 8.2}, "H1": {"Vzz_1e21_V_per_m2": 2.88, "asymmetry": 0.07, "isotope": "2H", "quadrupole_coupling_size_MHz": 0.199, "highest_NQR_line_MHz": 0.153}, "H2": {"Vzz_1e21_V_per_m2": 2.88, "asymmetry": 0.07, "isotope": "2H", "quadrupole_coupling_size_MHz": 0.199, "highest_NQR_line_MHz": 0.153}, "H3": {"Vzz_1e21_V_per_m2": 2.83, "asymmetry": 0.06, "isotope": "2H", "quadrupole_coupling_size_MHz": 0.196, "highest_NQR_line_MHz": 0.149}, "H4": {"Vzz_1e21_V_per_m2": 2.88, "asymmetry": 0.05, "isotope": "2H", "quadrupole_coupling_size_MHz": 0.199, "highest_NQR_line_MHz": 0.152}, "H5": {"Vzz_1e21_V_per_m2": 2.89, "asymmetry": 0.06, "isotope": "2H", "quadrupole_coupling_size_MHz": 0.199, "highest_NQR_line_MHz": 0.153}, "C1": {"Vzz_1e21_V_per_m2": 3.07, "asymmetry": 0.33}, "C2": {"Vzz_1e21_V_per_m2": -6.22, "asymmetry": 0.08}, "C3": {"Vzz_1e21_V_per_m2": 1.31, "asymmetry": 0.9}, "C4": {"Vzz_1e21_V_per_m2": 2.89, "asymmetry": 0.2}, "C5": {"Vzz_1e21_V_per_m2": -4.53, "asymmetry": 0.75}, "C6": {"Vzz_1e21_V_per_m2": -6.21, "asymmetry": 0.05}, "C7": {"Vzz_1e21_V_per_m2": -4.18, "asymmetry": 0.83}, "C8": {"Vzz_1e21_V_per_m2": 2.98, "asymmetry": 0.36}, "C9": {"Vzz_1e21_V_per_m2": -3.65, "asymmetry": 0.02}, "C10": {"Vzz_1e21_V_per_m2": -3.67, "asymmetry": 0.03}, "C11": {"Vzz_1e21_V_per_m2": 3.31, "asymmetry": 0.08}, "C12": {"Vzz_1e21_V_per_m2": 2.75, "asymmetry": 0.23}, "P": {"Vzz_1e21_V_per_m2": -10.2, "asymmetry": 0.22}, "O1": {"Vzz_1e21_V_per_m2": -0.64, "asymmetry": 0.7, "Vzz_axis": "at 88° to its shortest bond (to C)", "isotope": "17O", "quadrupole_coupling_size_MHz": 0.399, "highest_NQR_line_MHz": 0.111}, "O2": {"Vzz_1e21_V_per_m2": -0.69, "asymmetry": 0.23, "Vzz_axis": "at 86° to its shortest bond (to C)", "isotope": "17O", "quadrupole_coupling_size_MHz": 0.425, "highest_NQR_line_MHz": 0.126}, "F1": {"Vzz_1e21_V_per_m2": 27.9, "asymmetry": 0.09}, "F2": {"Vzz_1e21_V_per_m2": 27.6, "asymmetry": 0.02}, "F3": {"Vzz_1e21_V_per_m2": 27.4, "asymmetry": 0.01}, "F4": {"Vzz_1e21_V_per_m2": 28.1, "asymmetry": 0.07}, "F5": {"Vzz_1e21_V_per_m2": 27.4, "asymmetry": 0.02}, "F6": {"Vzz_1e21_V_per_m2": 28.3, "asymmetry": 0.07}, "F7": {"Vzz_1e21_V_per_m2": 28.1, "asymmetry": 0.07}, "F8": {"Vzz_1e21_V_per_m2": 27.6, "asymmetry": 0.01}, "F9": {"Vzz_1e21_V_per_m2": 27.5, "asymmetry": 0.01}, "F10": {"Vzz_1e21_V_per_m2": 27.6, "asymmetry": 0.03}}}, "ground_state": {"method": "r²SCAN+rVV10", "program": "dft", "energy_above_hull_meV_per_atom": 534, "magnetic_order": "none"}, "notes_on_the_results": {"notes": ["By Löwdin's projections, O1's p orbital along the axis of Vzz holds 1.53 electrons, and the two across it 1.54 each on average; O2's p orbital along the axis of Vzz holds 1.53 electrons, and the two across it 1.54 each on average. These counts move charge from anions to cations, so they compare only between sites with like neighbours, and to about 0.03 electron. In our tests an imbalance of under 0.2 electron followed the gradient poorly.", "Where the asymmetry is near 1, Vzz's sign and axis say little.", "The remaining notes are on the crystal's structure and ground state.", "Its volume ends 5% smaller than in the measured structure from which it began. The calculation leaves out thermal and zero-point expansion."]}, "run_times": {"this_property": ["r²SCAN+rVV10 single point with electric field gradients (62 atoms, 60 k-points): 50 s on 16 vCPUs (Intel Xeon).", "r²SCAN+rVV10 single point (62 atoms, 60 k-points): 83 s on 16 vCPUs (Intel Xeon).", "Together these used 35 vCPU-minutes."]}}